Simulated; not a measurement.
{"series": "Guests put into the same voids of amorphous W₂N, in which only the guest changes", "guest": "Al", "host": "amorphous W₂N", "what": "One extra Al atom, put in turn into each cell's roomiest void and the roomiest that lies 4.5 Å or more from that, and the lowest way that was found out of the place in which it comes to rest. That can be the site of a host atom, which it has pushed away. These are single hops, often uphill or with neighbours moving too, and not a path across the film.", "method": "Plane-wave PAW DFT in our DFT code, in neutral cells at the host's own lattice, with a Gaussian smearing of 0.1 eV and no vibrational terms. r²SCAN relaxed the atoms to about 0.025 eV/Å, and ran climbing-image elastic bands to 0.06, at the one k-point (¼, ¼, ¼) and without the program's default test that a top has only one unstable direction. Its energies are single points with a search for lower electronic states, on a shifted 2×2×2 mesh, with a smooth cutoff centred on 510 eV, and are extrapolated to no smearing. PBEsol and RPBE have the same structures, scaled to the host's volume in that functional, with no relaxation or search of their own, so a very low barrier can come out negative. They start from r²SCAN's state, or for a foreign guest from V to Ni afresh, with a moment on it.", "search": "The learned potential PET-MAD-S 1.6 let the guest fall, up to six times, to any lower state that it found within 2 Å or behind a barrier under 0.3 eV. It then pulled it in up to 16 directions until it rested in a well 2 Å or more away, and relaxed up to six of those paths. r²SCAN ran up to four of the lowest. From r²SCAN's start, another learned potential then made bands to up to 32 points around the guest, and r²SCAN ran up to three of the lowest. Where r²SCAN met a lower start, both searches proposed again from there, for up to six rounds in all. r²SCAN's lowest band from the last start that moves the guest 1.8 Å or more is given, with any that ends in a well preferred.", "definitions": "The solution energy is the cell's with the guest, less the host's and that of an atom of the guest's element. Where the host relaxed to a lower state once the guest was taken out, that state is the reference (host_settled_by_eV). The barrier is the path's top over its start, and the top over the element is the sum of those two. Any settling of the glass along the path counts in its top and end. Where the guest's resting place includes the chief moves of a still lower state, which the same cell reached once a guest was taken out in another run, that one is the reference (host_settled_in_another_run_by_eV). An element's reference is its crystal, relaxed in each functional: face-centred cubic Al. A rate is (kT/h) exp(−barrier/kT), with that prefactor assumed, for a guest that is already at the start. It ignores the hop back, and so is no rate of diffusion. Neighbours lie within 0.45 Å of the sum of the two covalent radii. Charges and volumes are Bader's, and are null where the program warned of unstable basins at or beside the guest, and for Be, whose charges proved erratic. Moments are Hirshfeld's, and in a host that is otherwise no magnet a small one on the cell alone may be an artefact. atoms_near lists those within 3.6 Å of the guest, by their x, y and z from it in Å. band is at the one k-point, and gives each image's distance of the guest from its start in Å, and its energy in eV. Of the other bands, an unfinished one was usually stopped as too high, so its top is no saddle, and one to no well ends under 0.05 eV below its top. band's_warnings are the program's own codes. estimated_change_at_a_relaxed_volume_eV comes from the pressures and the bulk modulus, and isn't included in any value.", "lab_check": "This missed its check. It rests on three loose measurements of Cu's activation energy, with a mark of 25% on average. The last probably includes the energy of solution, and our mean top over the element is 58% under it. We found no value that we could use for amorphous Ta–N, Ta–Si–N, Ti–Si–N, W–N or a carbide. In 32 scored cases in metallic glasses the same barrier was on average 53% off, and too low in all. So these single hops' barriers and rates shouldn't be taken for those of long-range diffusion. No solution energy was checked.", "known_errors": "Sites differ, so in nitrides and carbides a case's mean solution energy has a standard error of about 0.24 eV (34% of its typical size), and its mean barrier one of 0.23 eV (18%). In other hosts those are 0.16 eV (26%) and 0.18 eV (16%). A missed path leaves a barrier too high, and a missed site leaves a solution energy too high and usually its barrier too low. A settling of the glass that no run exposed counts as binding, and leaves a solution energy too low. The later rounds of the search lowered the first round's top by over 0.1 eV in 161 of 791 voids. In 5% of hops the motion across the top is chiefly the host's, so the barrier of the guest's own step may differ. In 15 cases, a search twice as hard from another seed moved 90 solution energies by a mean of 0.24 eV (31% of their mean size): 22 down and 14 up by over 0.1 eV, and at worst by 2.0. It moved 88 barriers by a mean of 0.29 eV (22% of their mean size): 22 down and 24 up by over 0.1 eV, and at worst by 2.5. It moved those 15 cases' mean barriers by a mean of 0.16 eV (12% of their mean size). Going from the one k-point to the mesh moved 1309 barriers of voids and vacancies by a mean of 0.05 eV (5% of their mean size), and a 3×3×3 mesh then moved 16 voids' barriers by a mean of 0.02 eV (1% of their mean size). VASP's r²SCAN, on the same structures, differed from 23 barriers by a mean of 0.005 eV (0.5% of their mean size). The test of a top's order left 13 voids' barriers unchanged, 12 of them in metallic glasses. Three more, in trial cells of nitrides, gave no comparison, as the repeat found a lower start. No larger cell was tried.", "the_host": {"cells": "3 periodic cells with no surface, chosen from four or five for a low energy and no strong Bragg peak, though so small a cell can be partly ordered or demixed. Learned potentials quenched them from the melt (PET-MAD-S 1.6 at about 300 K/ps), with springs to keep hot anions from pairing. The learned PET-MAD-S 1.6 annealed each briefly and kept whichever of 520 or more local disturbances, swaps of unlike atoms among them, lowered it, and r²SCAN relaxed it to about zero stress. Such a glass can still settle further, and a deposited film can be more porous, less pure or crystalline.", "atoms_in_a_cell": {"N": 36, "W": 72}, "in_r²SCAN_without_spin": {"density_g_cm3": 16.05, "one_cell's_rough_bulk_modulus_GPa": 280, "states_at_the_Fermi_level_per_eV_and_atom": 0.44, "mean_Bader_charges_e": {"N": -1.51, "W": 0.76}}}, "over_the_voids": {"solution_energy_eV": {"count": 6, "mean": {"PBEsol": -0.16, "RPBE": 0.15}, "r²SCAN's_range": [-1.47, 1.22], "methods'_agreement_beyond_0.05_eV": {"on_each_member's_sign": {"agree": 4, "disagree": 1, "too_close_to_tell": 1}, "on_each_pair's_order": {"agree": 13, "disagree": 1, "too_close_to_tell": 1}}}, "barrier_eV": {"count": 6, "mean": {"r²SCAN": 1.77, "PBEsol": 1.78}, "r²SCAN's_range": [0.78, 2.85], "r²SCAN's_standard_error": 0.34, "methods'_agreement_beyond_0.05_eV": {"on_each_member's_sign": {"agree": 6, "disagree": 0}, "on_each_pair's_order": {"agree": 14, "disagree": 1}}}, "top_over_the_element_eV": {"count": 6, "mean": {"r²SCAN": 1.82, "PBEsol": 1.62, "RPBE": 1.75}, "r²SCAN's_range": [-0.1, 3.26], "r²SCAN's_standard_error": 0.46, "methods'_agreement_beyond_0.05_eV": {"on_each_member's_sign": {"agree": 5, "disagree": 0, "too_close_to_tell": 1}, "on_each_pair's_order": {"agree": 14, "disagree": 0, "too_close_to_tell": 1}}}}, "voids": [{"cell": 1, "solution_energy_eV": {"r²SCAN": -1.47, "PBEsol": -2.08, "RPBE": -1.38}, "barrier_eV": {"r²SCAN": 1.37, "PBEsol": 1.29, "RPBE": 1.36}, "top_over_the_element_eV": {"r²SCAN": -0.1, "PBEsol": -0.79, "RPBE": -0.02}, "end_over_start_eV": {"r²SCAN": 1.01, "RPBE": 0.98}, "log10_of_the_hop's_rate_per_s": {"100 °C": {"r²SCAN": -5.5, "PBEsol": -4.6, "RPBE": -5.4, "spread": 0.9}, "400 °C": {"r²SCAN": 2.9, "PBEsol": 3.5, "RPBE": 3.0, "spread": 0.6}}, "in_r²SCAN": {"start's_distance_from_the_void_Å": 0.4, "at_the_start": {"neighbours": {"N": {"count": 4, "shortest_Å": 1.9, "mean_Å": 2.06}, "W": {"count": 8, "shortest_Å": 2.71, "mean_Å": 3.02}}, "charge_e": 2.21, "volume_Å³": 5.4, "moment_μB": 0.0}, "host_atoms_displaced_over_1_Å_at_the_start": {}, "rise_in_the_cell's_pressure_on_insertion_GPa": 0.66, "estimated_change_at_a_relaxed_volume_eV": {"solution_energy": -0.01, "barrier": -0.01}, "at_the_top": {"neighbours": {"N": {"count": 3, "shortest_Å": 1.83, "mean_Å": 1.88}, "W": {"count": 6, "shortest_Å": 2.78, "mean_Å": 2.94}}, "charge_e": 2.35, "volume_Å³": 5.0, "moment_μB": 0.0, "atoms_near": "N -0.14 1.58 -0.92; N 0.27 -1.82 -0.32; N 0.87 0.78 1.55; W -1.62 2.22 0.40; W 1.29 2.45 0.40; W 1.25 -1.50 -2.01; N -1.35 -0.84 2.30; W -0.93 -2.50 1.17; N -0.21 -0.50 -3.07; W 0.64 -0.71 2.99; W 0.97 1.17 -2.86; W 3.02 0.06 1.34; W 1.90 -2.49 1.23; W -3.12 -1.02 1.06; W 3.21 0.35 -1.29"}, "moving_most_across_the_top": "the guest", "at_the_end": {"neighbours": {"N": {"count": 3, "shortest_Å": 1.86, "mean_Å": 1.89}, "W": {"count": 9, "shortest_Å": 2.62, "mean_Å": 2.93}}, "charge_e": 2.36, "volume_Å³": 4.1, "moment_μB": 0.0}, "jump_Å": 2.14, "neighbours_left_behind": 6, "other_atoms_that_moved_over_1_Å": [], "band": [[0.0, 0.0], [0.1, 0.07], [0.5, 0.64], [1.2, 1.3], [1.6, 1.41], [1.9, 1.25], [2.1, 1.06]], "other_bands'_tops_eV": ["1.42", "3.02 (unfinished)", "3.02 (unfinished)", "3.05 (unfinished)"], "moved_with_spin": false, "rise_in_the_cell's_pressure_from_start_to_top_GPa": 0.32}}, {"cell": 1, "doubts": ["Some of these results are doubtful; see the notes after them."], "barrier_eV": {"PBEsol": 1.49, "RPBE": 1.54}, "end_over_start_eV": {"PBEsol": 1.5}, "log10_of_the_hop's_rate_per_s": {"100 °C": {"r²SCAN": -10.0, "PBEsol": -7.2, "RPBE": -7.9, "spread": 2.8}, "400 °C": {"r²SCAN": 0.5, "PBEsol": 2.0, "RPBE": 1.6, "spread": 1.5}}, "in_r²SCAN": {"start's_distance_from_the_void_Å": 0.7, "at_the_start": {"neighbours": {"N": {"count": 1, "shortest_Å": 2.06, "mean_Å": 2.06}, "W": {"count": 9, "shortest_Å": 2.65, "mean_Å": 2.85}}, "charge_e": 1.51, "volume_Å³": 8.3, "moment_μB": 0.0}, "host_atoms_displaced_over_1_Å_at_the_start": {"N": 3}, "rise_in_the_cell's_pressure_on_insertion_GPa": 2.13, "estimated_change_at_a_relaxed_volume_eV": {"solution_energy": -0.07, "barrier": 0.0}, "at_the_top": {"neighbours": {"N": {"count": 1, "shortest_Å": 2.15, "mean_Å": 2.15}, "W": {"count": 8, "shortest_Å": 2.71, "mean_Å": 2.87}}, "charge_e": 1.34, "volume_Å³": 10.3, "moment_μB": 0.0, "cell's_moment_μB": 0.4}, "moving_most_across_the_top": "W, 3.7 Å from the guest", "at_the_end": {"neighbours": {"N": {"count": 3, "shortest_Å": 1.87, "mean_Å": 1.9}, "W": {"count": 7, "shortest_Å": 2.66, "mean_Å": 2.85}}, "charge_e": 2.37, "volume_Å³": 4.3, "moment_μB": 0.0}, "jump_Å": 2.55, "neighbours_left_behind": 7, "other_atoms_that_moved_over_1_Å": ["W 2.3"], "band": [[0.0, 0.0], [0.1, 0.25], [0.2, 0.76], [0.1, 1.63], [0.1, 0.72], [0.1, 0.9], [0.1, 0.7], [1.0, 1.41], [1.2, 1.47], [1.7, 1.34], [2.5, 1.33]], "band's_warnings": ["neb_end_point"], "other_bands'_tops_eV": ["3.02 (unfinished)", "3.12 (unfinished)", "3.19 (unfinished)"], "moved_with_spin": false, "rise_in_the_cell's_pressure_from_start_to_top_GPa": -0.03}, "notes_on_the_results": {"doubts": ["The motion across the top is chiefly that of other atoms, so the barrier of the hopping atom's own step may differ."]}}, {"cell": 2, "solution_energy_eV": {"r²SCAN": -0.16, "PBEsol": 0.06, "RPBE": 0.2}, "barrier_eV": {"r²SCAN": 2.7, "PBEsol": 2.54, "RPBE": 2.12}, "top_over_the_element_eV": {"r²SCAN": 2.53, "PBEsol": 2.6, "RPBE": 2.32}, "end_over_start_eV": {"r²SCAN": 2.55, "PBEsol": 2.36, "RPBE": 1.96}, "log10_of_the_hop's_rate_per_s": {"100 °C": {"r²SCAN": -23.5, "PBEsol": -21.4, "RPBE": -15.7, "spread": 7.8}, "400 °C": {"r²SCAN": -7.0, "PBEsol": -5.9, "RPBE": -2.7, "spread": 4.3}}, "host_settled_in_another_run_by_eV": {"r²SCAN": 0.53}, "in_r²SCAN": {"start's_distance_from_the_void_Å": 1.2, "at_the_start": {"neighbours": {"N": {"count": 5, "shortest_Å": 1.95, "mean_Å": 1.96}, "W": {"count": 8, "shortest_Å": 2.63, "mean_Å": 3.04}}, "charge_e": 2.5, "volume_Å³": 3.8, "moment_μB": 0.0}, "host_atoms_displaced_over_1_Å_at_the_start": {"N": 2}, "rise_in_the_cell's_pressure_on_insertion_GPa": 0.95, "estimated_change_at_a_relaxed_volume_eV": {"solution_energy": -0.01, "barrier": -0.21}, "at_the_top": {"neighbours": {"N": {"count": 2, "shortest_Å": 1.87, "mean_Å": 1.9}, "W": {"count": 7, "shortest_Å": 2.42, "mean_Å": 2.67}}, "charge_e": 2.04, "volume_Å³": 4.7, "moment_μB": 0.0}, "moving_most_across_the_top": "the guest", "at_the_end": {"neighbours": {"N": {"count": 2, "shortest_Å": 1.86, "mean_Å": 1.91}, "W": {"count": 8, "shortest_Å": 2.41, "mean_Å": 2.69}}, "charge_e": 2.09, "volume_Å³": 4.4, "moment_μB": 0.0}, "jump_Å": 2.91, "neighbours_left_behind": 8, "other_atoms_that_moved_over_1_Å": ["N 1.3"], "band": [[0.0, 0.0], [0.1, 0.56], [0.2, 1.0], [0.5, 1.73], [1.3, 2.6], [1.8, 2.47], [2.0, 2.59], [2.4, 2.7], [2.8, 2.85], [2.9, 2.63]], "other_bands'_tops_eV": ["2.85", "2.85", "3.11 (unfinished)", "3.81 (unfinished)"], "moved_with_spin": false, "rise_in_the_cell's_pressure_from_start_to_top_GPa": 3.04}}, {"cell": 2, "doubts": ["Some of these results are doubtful; see the notes after them."], "solution_energy_eV": {"r²SCAN": 1.22, "PBEsol": 0.99, "RPBE": 1.3}, "barrier_eV": {"r²SCAN": 0.78, "PBEsol": 1.08, "RPBE": 0.65}, "top_over_the_element_eV": {"r²SCAN": 1.99, "PBEsol": 2.06, "RPBE": 1.95}, "end_over_start_eV": {"r²SCAN": 0.2, "PBEsol": 0.59}, "log10_of_the_hop's_rate_per_s": {"100 °C": {"r²SCAN": 2.4, "PBEsol": -1.7, "RPBE": 4.1, "spread": 5.8}, "400 °C": {"r²SCAN": 7.3, "PBEsol": 5.1, "RPBE": 8.3, "spread": 3.2}}, "host_settled_by_eV": {"r²SCAN": 0.68}, "in_r²SCAN": {"start's_distance_from_the_void_Å": 0.5, "at_the_start": {"neighbours": {"N": {"count": 4, "shortest_Å": 1.85, "mean_Å": 2.0}, "W": {"count": 8, "shortest_Å": 2.45, "mean_Å": 2.77}}, "charge_e": 2.27, "volume_Å³": 4.1, "moment_μB": 0.0}, "host_atoms_displaced_over_1_Å_at_the_start": {}, "rise_in_the_cell's_pressure_on_insertion_GPa": 1.61, "estimated_change_at_a_relaxed_volume_eV": {"solution_energy": -0.03, "barrier": -0.12}, "at_the_top": {"neighbours": {"N": {"count": 2, "shortest_Å": 1.82, "mean_Å": 1.85}, "W": {"count": 7, "shortest_Å": 2.45, "mean_Å": 2.79}}, "charge_e": 2.24, "volume_Å³": 4.6, "moment_μB": 0.0}, "moving_most_across_the_top": "the guest", "at_the_end": {"neighbours": {"N": {"count": 2, "shortest_Å": 1.97, "mean_Å": 2.0}, "W": {"count": 6, "shortest_Å": 2.49, "mean_Å": 2.6}}, "charge_e": 2.1, "volume_Å³": 4.8, "moment_μB": 0.0}, "jump_Å": 2.49, "neighbours_left_behind": 8, "other_atoms_that_moved_over_1_Å": [], "band": [[0.0, 0.0], [0.0, 0.11], [0.1, 0.11], [0.1, 0.1], [0.2, 0.18], [0.8], [1.5, 0.24], [2.0, 0.26], [2.2, 0.28], [2.5, -0.04], [2.5, 0.04]], "band's_warnings": ["neb_end_point"], "other_bands'_tops_eV": ["0.67", "0.71", "0.71", "1.64 (unfinished)"], "moved_with_spin": false, "rise_in_the_cell's_pressure_from_start_to_top_GPa": 1.72}, "notes_on_the_results": {"doubts": ["The host settled by 0.7 eV around this guest, so its cell is no longer quite the one that other guests met."]}}, {"cell": 3, "took_the_site_of_a_host_atom": "W", "solution_energy_eV": {"r²SCAN": 0.4, "PBEsol": 0.21, "RPBE": 0.58}, "barrier_eV": {"r²SCAN": 2.85, "PBEsol": 2.89, "RPBE": 2.58}, "top_over_the_element_eV": {"r²SCAN": 3.26, "PBEsol": 3.09, "RPBE": 3.16}, "end_over_start_eV": {"r²SCAN": 0.78, "PBEsol": 0.83, "RPBE": 0.72}, "log10_of_the_hop's_rate_per_s": {"100 °C": {"r²SCAN": -25.7, "PBEsol": -26.1, "RPBE": -22.0, "spread": 4.1}, "400 °C": {"r²SCAN": -8.2, "PBEsol": -8.5, "RPBE": -6.2, "spread": 2.3}}, "host_settled_in_another_run_by_eV": {"r²SCAN": 0.32}, "in_r²SCAN": {"start's_distance_from_the_void_Å": 1.7, "at_the_start": {"neighbours": {"N": {"count": 3, "shortest_Å": 1.81, "mean_Å": 1.86}, "W": {"count": 5, "shortest_Å": 2.66, "mean_Å": 2.99}}, "charge_e": 2.39, "volume_Å³": 4.5, "moment_μB": 0.0}, "host_atoms_displaced_over_1_Å_at_the_start": {"N": 1, "W": 1}, "rise_in_the_cell's_pressure_on_insertion_GPa": 1.52, "estimated_change_at_a_relaxed_volume_eV": {"solution_energy": -0.02, "barrier": -0.03}, "at_the_top": {"neighbours": {"N": {"count": 4, "shortest_Å": 1.83, "mean_Å": 1.96}, "W": {"count": 8, "shortest_Å": 2.5, "mean_Å": 2.8}}, "charge_e": 2.36, "volume_Å³": 3.6, "moment_μB": 0.0, "atoms_near": "N 0.17 -1.08 -1.46; N -0.47 1.30 1.38; N 0.94 1.50 -0.92; N -1.11 -1.27 1.22; W 0.26 -0.39 2.45; W -1.70 -0.52 -1.97; W -2.28 1.35 0.34; W 2.16 -1.57 0.40; W 2.57 0.99 0.37; W 1.48 0.07 -2.40; W 0.34 3.06 0.58; W -0.73 2.36 -1.99; N -3.13 -0.19 -0.64; W -2.82 -1.89 0.53; N -1.60 3.14 -0.30"}, "moving_most_across_the_top": "W, 2.7 Å from the guest", "at_the_end": {"neighbours": {"N": {"count": 4, "shortest_Å": 1.86, "mean_Å": 1.93}, "W": {"count": 9, "shortest_Å": 2.52, "mean_Å": 2.76}}, "charge_e": null, "moment_μB": 0.0}, "jump_Å": 2.35, "neighbours_left_behind": 2, "other_atoms_that_moved_over_1_Å": ["W 2.3"], "band": [[0.0, 0.0], [0.1, 0.06], [0.9, 1.46], [1.7, 1.6], [1.7, 1.84], [1.7, 1.68], [1.8, 2.05], [2.1, 2.7], [2.3, 1.68], [2.3, 1.03], [2.4, 0.69]], "other_bands'_tops_eV": ["4.65 (unfinished)"], "moved_with_spin": false, "rise_in_the_cell's_pressure_from_start_to_top_GPa": 0.65}}, {"cell": 3, "took_the_site_of_a_host_atom": "N", "log10_of_the_hop's_rate_per_s": {"100 °C": {"r²SCAN": -3.9, "PBEsol": -6.0, "RPBE": -5.5, "spread": 2.1}, "400 °C": {"r²SCAN": 3.8, "PBEsol": 2.7, "RPBE": 3.0, "spread": 1.1}}, "in_r²SCAN": {"start's_distance_from_the_void_Å": 1.5, "at_the_start": {"neighbours": {"N": {"count": 1, "shortest_Å": 1.93, "mean_Å": 1.93}, "W": {"count": 8, "shortest_Å": 2.54, "mean_Å": 2.72}}, "charge_e": 1.75, "volume_Å³": 6.3, "moment_μB": 0.0}, "host_atoms_displaced_over_1_Å_at_the_start": {"N": 1}, "rise_in_the_cell's_pressure_on_insertion_GPa": 2.97, "estimated_change_at_a_relaxed_volume_eV": {"solution_energy": -0.15, "barrier": -0.09}, "at_the_top": {"neighbours": {"N": {"count": 3, "shortest_Å": 1.78, "mean_Å": 1.89}, "W": {"count": 7, "shortest_Å": 2.43, "mean_Å": 2.88}}, "charge_e": 2.3, "volume_Å³": 4.4, "moment_μB": 0.0}, "moving_most_across_the_top": "the guest", "at_the_end": {"neighbours": {"N": {"count": 4, "shortest_Å": 1.78, "mean_Å": 1.92}, "W": {"count": 5, "shortest_Å": 2.53, "mean_Å": 2.75}}, "charge_e": 2.38, "volume_Å³": 4.0, "moment_μB": 0.0}, "jump_Å": 3.2, "neighbours_left_behind": 7, "other_atoms_that_moved_over_1_Å": [], "band": [[0.0, 0.0], [0.1, 0.01], [0.8, 0.37], [1.6, 0.74], [2.2, 1.07], [2.8, 1.27], [3.2, 1.11]], "other_bands'_tops_eV": ["1.27", "1.34", "1.81", "1.44 (unfinished)", "1.98 (unfinished)"], "moved_with_spin": false, "rise_in_the_cell's_pressure_from_start_to_top_GPa": 0.78}}], "run_times": ["a search for paths on the learned potential PET-MAD-S 1.6 (109 atoms): 4,408 s on 16 vCPUs (AMD EPYC).", "r²SCAN relaxations and elastic bands in our DFT code, for a guest in a void, 14 runs (109 atoms): 24 to 135 s each on one H200.", "searches for saddles and their ends with a learned potential, and not DFT, 7 runs (109 atoms): 39 to 128 s each on one shared H100.", "a search for paths on the learned potential PET-MAD-S 1.6 (109 atoms): 1,485 s on 4 vCPUs (Intel Xeon).", "searches for lower electronic states, and single points in r²SCAN, PBEsol and RPBE, in our DFT code, 11 runs (108 to 109 atoms): 32 to 103 s each on one H200.", "r²SCAN relaxation of an element's crystal in our DFT code (1 atoms): 6 s on 8 vCPUs (AMD EPYC).", "PBEsol relaxation of an element's crystal in our DFT code (1 atoms): 5 s on 8 vCPUs (AMD EPYC).", "RPBE relaxation of an element's crystal in our DFT code (1 atoms): 6 s on 8 vCPUs (AMD EPYC)."]}